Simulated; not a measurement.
{"formula": "Na2CaP4O12", "space_group": "P4/nbm", "property": "Bader charges", "method": {"name": "r²SCAN, with Bader's analysis of the density", "program": "our DFT code", "known_error": "In our tests on over 100 crystals, our DFT code's and VASP's mean charges of an element differed by 0.01 e in the median, and by about 0.3 e at most, in perchlorates, where our DFT code's match a calculation with all the electrons."}, "notes": ["A Bader charge is not an oxidation state: in a salt it's usually smaller, and in an alloy it also counts how the atoms share the space.", "Our own script averages the atoms' charges, and gives any maximum of the density on a bond between two like atoms of a non-metal or metalloid to those atoms.", "The remaining notes are on the crystal's structure and ground state.", "The gap in r²SCAN is typically 20 to 30% too narrow, by our tests."], "structure": {"origin_choice": 2, "cell": {"a": 9.645, "c": 4.95}, "sites": [["Na", "4e", 0, 0, 0], ["Ca", "2a", 0.25, 0.25, 0], ["P", "8l", 0.5319, 0.25, 0.5], ["O", "8m", 0.1369, 0.8631, 0.3712], ["O", "16n", 0.0436, 0.1889, 0.2672]], "relaxed_in": "r²SCAN", "starting_structure": "a measured one from the Crystallography Open Database"}, "values": {"mean_charges_e": {"Na": 0.9, "Ca": 1.7, "P": 3.86, "O": -1.58}, "mean_basin_volumes_Å3": {"Na": 8.2, "Ca": 11.8, "P": 2.8, "O": 15.6}}, "ground_state": {"method": "r²SCAN", "program": "our DFT code", "energy_above_hull_meV_per_atom": 0, "magnetic_order": "none"}, "run_times": {"this_property": ["Our DFT code, r²SCAN single point with Bader charges (38 atoms, 80 k-points): 26 s on 16 vCPUs (AMD EPYC)."]}}